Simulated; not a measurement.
{"reaction": "GaMe3 + H2O → GaMe2(OH) + CH4", "what": "Exchange of Me in trimethylgallium (TMGa) with H2O, in the gas", "ligands": {"Me": "methyl", "OH": "hydroxo"}, "about": "Each species is calculated as one uncharged molecule in vacuum, in its lowest form found, whatever its form in a real solid, liquid or vapour. Molecules are chosen to fill series, and some have never been made.", "series": ["Exchange of Me in MMe3 with H2O, in the gas", "Exchange of X in GaMe2X with H2O, in the gas", "Exchange of X in GaX3 with H2O, in the gas", "Exchange of Me in GaMe2Z with H2O, in the gas", "Exchange of Me in GaMe3 with a co-reactant, in the gas"], "method": {"program": "The DFT code, in Gaussian basis sets, with all electrons and scalar relativity (X2C).", "structures": "Shapes, conformers and spins were searched with the learned potential OrbMol-v2. The lowest few of each spin were then relaxed in PBE0-D3(BJ), which also gave the harmonic vibrations. That used x2c-TZVPPall on C and H, and the energies' basis on other atoms.", "energies": "Single points on those structures, each with a search for lower electronic states, in x2c-TZVPPall (quadruple zeta from K on) with added diffuse functions, and with no counterpoise correction. Open shells are unrestricted, and so is a singlet where that lowers it. Each species has the spin that is lowest in ωB97M-V, which is the main method. ωB97M(2) is a double hybrid.", "CCSD(T)": "On restricted Hartree–Fock orbitals, in x2c-TZVPPall, plus MP2's change on going to x2c-QZVPPall with added diffuse functions. Hf to Hg instead have cc-pwCVTZ-PP and cc-pwCVQZ-PP, with core potentials. The valence is correlated, with any shells just under it, and the rest is frozen. It isn't extrapolated to a complete basis.", "thermal_terms": "An ideal gas at 1 bar, of rigid rotors with PBE0-D3(BJ)'s unscaled harmonic vibrations. The entropy of modes under about 100 cm⁻¹ is damped by Grimme's formula. Only one conformer counts, so entropies and free energies of floppy molecules are rough. All the methods share these terms, and the spin–orbit shift.", "charges_and_bond_orders": "Intrinsic charges and spin populations come from the DFT code's own form of intrinsic atomic orbitals, and bond orders are Wiberg–Mayer indices in similar orbitals.", "spin_orbit_coupling": "Only degenerate radicals' first-order lowering is counted, from their PBE0 orbitals, or for a free atom from the DFT code's built-in PBE atom."}, "check_against_measurements": "This reaction counts as unchecked, as the check had too few cases like it. On 30 measured exchange enthalpies (nearly all the mean, per ligand, of replacing all of a centre's halides, methyls or hydrides with HF or water), ωB97M-V is off by a mean of 5 kJ/mol (11%), and passes the marks that were set beforehand.", "check_of_the_search": "Of 139 random reactions that were searched again, with 2.5 times the effort and other random starts, 0 of 263 species and 2 of 32 saddles came out over 4 kJ/mol lower. The largest fall in a barrier was 41 kJ/mol (13%). The reaction enthalpies moved by a mean of 0.1 kJ/mol (0.04%). That leaves out 1 whose repeat hadn't ended.", "products_less_reactants": {"enthalpy_at_298_K_kJ_per_mol": {"ωB97M-V": -83.8, "PBE0-D3(BJ)": -80.7, "r²SCAN-D4": -91.0, "ωB97M(2)": -87.9, "CCSD(T)": -85.5}, "agreement": "The 5 values agree on its sign. They span 10 kJ/mol, or 12% of ωB97M-V's.", "its_parts_kJ_per_mol": {"ωB97M-V electronic energy": -86.4, "spin–orbit shift": 0.0, "PBE0-D3(BJ) zero-point energy": 5.0, "heating to 298 K": -2.4}, "PBE0-D3(BJ)_entropy_at_298_K_J_per_mol_K": -6, "ωB97M-V_Gibbs_energy_at_1_bar_kJ_per_mol": {"298 K": -82, "500 K": -81, "700 K": -81}, "D3(BJ)_dispersion's_part_of_PBE0's_value_kJ_per_mol": 2.1}, "barrier": {"path": "One step, in the reactant's spin, in which one molecule of the co-reactant binds to the centre, and passes a hydrogen to the leaving ligand's donor atom. No other mechanism was searched, and one may be faster. Any complex of the two reactants isn't calculated here. Where a Lewis acid meets a base such as NH3 or H2O, the barrier from their complex can be higher by 100 kJ/mol or more.", "search": "It's the lowest found in 16 tries with the learned potential OrbMol-v2, refined in PBE0-D3(BJ). Only the potential's own saddle, which lies close by, was followed downhill to both sides.", "check_against_measurements": "This kind of step is unchecked, as the check had no such case. A check on 9 measured activation energies (of β-hydride elimination from alkyls of B, Al and Ga, and of the decay of SiH4, Si2H6 and GeH4) missed its marks, as only 5 gave a saddle in PBE0. With ωB97M-V added for such saddles, 9 of the same cases give one, and ωB97M-V is off by a mean of 10 kJ/mol (6.3%), and most on Si2H6, whose saddle lies under its products. Its changes between like molecules are 83% off, and too few are clear for a verdict.", "from_the_separate_reactants_to_the_saddle_without_tunnelling": {"enthalpy_at_298_K_kJ_per_mol": {"ωB97M-V": 46.9, "PBE0-D3(BJ)": 37.8, "r²SCAN-D4": 25.8, "ωB97M(2)": 48.0, "CCSD(T)": 49.5}, "agreement": "The 5 values agree on its sign. They span 24 kJ/mol, or 51% of ωB97M-V's.", "its_parts_kJ_per_mol": {"ωB97M-V electronic energy": 53.4, "spin–orbit shift": 0.0, "PBE0-D3(BJ) zero-point energy": -0.2, "heating to 298 K": -6.3}, "PBE0-D3(BJ)_entropy_at_298_K_J_per_mol_K": -147, "ωB97M-V_Gibbs_energy_at_1_bar_kJ_per_mol": {"298 K": 91, "500 K": 120, "700 K": 148}, "D3(BJ)_dispersion's_part_of_PBE0's_value_kJ_per_mol": -7.3}, "saddle_in_PBE0-D3(BJ)": {"imaginary_wavenumber_cm⁻¹": 1320, "breaking": [{"bond": "O–H", "length_Å": 1.229, "order": 0.39}, {"bond": "Ga–C", "length_Å": 2.22, "order": 0.4}], "forming": [{"bond": "C–H", "length_Å": 1.426, "order": 0.38}, {"bond": "Ga–O", "length_Å": 2.008, "order": 0.43}], "moving_hydrogen's_intrinsic_charge_e": 0.33, "centre's_intrinsic_charge_e": 1.0, "atoms_Å": "Ga 0.000 0.000 0.000; C -2.070 0.340 -0.726; H -2.304 0.287 0.346; H -2.656 -0.453 -1.193; H -2.443 1.314 -1.051; C 0.659 1.645 0.823; H 1.751 1.653 0.834; H 0.319 1.728 1.857; H 0.314 2.526 0.281; C 0.172 -1.858 0.556; H -0.311 -2.028 1.520; H -0.283 -2.520 -0.181; H 1.225 -2.128 0.657; O 0.215 0.096 -1.995; H -0.927 0.279 -1.578; H 0.596 0.916 -2.317"}}, "rates": {"method": "Transition-state theory for this one path, with no tunnelling or recrossing, for a free precursor molecule in 100 Pa of the co-reactant. It's capped where the step or its reverse would outrun the collisions of hard spheres 5 Å across. Where the two bind by over about 90 kJ/mol, most of the precursor can be held as their complex, and reacts more slowly than this. It's the forward rate alone, in the high-pressure limit, so a small molecule at a reactor's pressure can be far slower, and a surface far faster. The rates aren't checked against measurements, and an error of 10 kJ/mol changes one 8-fold at 300 °C. The methods share their entropies, whose error can be tenfold too, and isn't in the spread.", "200 °C": {"log10_of_the_rate_per_s": {"ωB97M-V": -2.8, "PBE0-D3(BJ)": -1.8, "r²SCAN-D4": -0.5, "ωB97M(2)": -2.9, "CCSD(T)": -3.1}, "spread_across_methods_in_powers_of_ten": 2.6, "in_ωB97M-V": {"set_by": "the saddle", "ΔH_kJ_per_mol": 47, "log10_of_the_prefactor_of_exp(−ΔH/RT)_per_s": 2.4}}, "300 °C": {"log10_of_the_rate_per_s": {"ωB97M-V": -1.8, "PBE0-D3(BJ)": -1.0, "r²SCAN-D4": 0.1, "ωB97M(2)": -1.9, "CCSD(T)": -2.1}, "spread_across_methods_in_powers_of_ten": 2.2, "in_ωB97M-V": {"set_by": "the saddle", "ΔH_kJ_per_mol": 47, "log10_of_the_prefactor_of_exp(−ΔH/RT)_per_s": 2.5}}, "400 °C": {"log10_of_the_rate_per_s": {"ωB97M-V": -1.1, "PBE0-D3(BJ)": -0.4, "r²SCAN-D4": 0.6, "ωB97M(2)": -1.2, "CCSD(T)": -1.3}, "spread_across_methods_in_powers_of_ten": 1.8, "in_ωB97M-V": {"set_by": "the saddle", "ΔH_kJ_per_mol": 48, "log10_of_the_prefactor_of_exp(−ΔH/RT)_per_s": 2.7}}}, "species": [{"species": "GaMe3", "name": "trimethylgallium (TMGa)", "formula": "C3H9Ga", "spin": "singlet", "starts_relaxed": {"by the learned potential": 16, "by DFT, until clearly higher": 1}, "in_PBE0-D3(BJ)": {"bonds_to_the_centre": [{"ligand": "Me", "count": 3, "distances_Å": {"Ga–C": 1.963}, "bond_order": 0.87, "relaxed_force_constant_N_per_m": 228, "ligand's_intrinsic_charge_e": -0.32}], "angles_degrees": {"C–Ga–C": [119, 120, 121]}, "centre's_charge_e": {"intrinsic": 0.96, "Bader": 1.32}, "dipole_moment_D": 0.02, "highest_filled_level_eV": -7.41, "orbital_gap_eV": 6.9, "zero_point_energy_kJ_per_mol": 279.1, "entropy_at_298_K_J_per_mol_K": 363, "strongest_harmonic_infrared_bands_[cm⁻¹,km/mol]": [[578, 88], [742, 48], [769, 67], [778, 57], [1222, 43]], "atoms_Å": "Ga 0.000 0.000 0.000; C -1.648 0.258 -1.034; H -2.503 -0.160 -0.495; H -1.580 -0.283 -1.982; H -1.853 1.307 -1.251; C 1.175 1.512 0.440; H 2.030 1.514 -0.244; H 1.577 1.424 1.451; H 0.670 2.474 0.342; C 0.517 -1.806 0.576; H 0.737 -1.819 1.646; H -0.250 -2.553 0.368; H 1.435 -2.108 0.063"}}, {"species": "H2O", "name": "water", "formula": "H2O", "smiles": "O", "spin": "singlet"}, {"species": "GaMe2(OH)", "name": "hydroxodimethylgallium", "formula": "C2H7GaO", "spin": "singlet", "starts_relaxed": {"by the learned potential": 24, "by DFT, until clearly higher": 1}, "in_PBE0-D3(BJ)": {"bonds_to_the_centre": [{"ligand": "Me", "count": 1, "distances_Å": {"Ga–C": 1.944}, "bond_order": 0.88, "relaxed_force_constant_N_per_m": 244, "ligand's_intrinsic_charge_e": -0.29}, {"ligand": "Me", "count": 1, "distances_Å": {"Ga–C": 1.954}, "bond_order": 0.86, "relaxed_force_constant_N_per_m": 234, "ligand's_intrinsic_charge_e": -0.31}, {"ligand": "OH", "count": 1, "distances_Å": {"Ga–O": 1.796}, "bond_order": 0.87, "relaxed_force_constant_N_per_m": 343, "ligand's_intrinsic_charge_e": -0.46}], "angles_degrees": {"C–Ga–C": [131], "C–Ga–O": [112, 117]}, "centre's_charge_e": {"intrinsic": 1.06, "Bader": 1.47}, "dipole_moment_D": 1.89, "highest_filled_level_eV": -7.75, "orbital_gap_eV": 7.25, "zero_point_energy_kJ_per_mol": 223.3, "entropy_at_298_K_J_per_mol_K": 359, "strongest_harmonic_infrared_bands_[cm⁻¹,km/mol]": [[403, 86], [609, 46], [668, 102], [777, 53], [831, 102]], "atoms_Å": "Ga 0.000 0.000 0.000; C 0.017 -1.740 0.866; H 1.021 -2.158 0.943; H -0.617 -2.433 0.313; H -0.399 -1.650 1.872; C 1.455 1.198 -0.515; H 1.291 2.194 -0.100; H 1.487 1.298 -1.603; H 2.424 0.834 -0.175; O -1.669 0.552 -0.367; H -1.722 1.410 -0.788"}}, {"species": "CH4", "name": "methane", "formula": "CH4", "smiles": "C", "spin": "singlet"}], "run_times": ["search over shapes, conformers and spins, with the learned potential OrbMol-v2, 4 runs (3 to 13 atoms): 13 to 30 s each on 4 vCPUs (AMD EPYC).", "PBE0-D3(BJ) relaxations and vibrations, in the DFT code, 4 runs (3 to 13 atoms): 7 to 44 s each on 4 vCPUs (AMD EPYC).", "single points in four functionals, with PBE0's charges and bond orders, in the DFT code, 4 runs (3 to 13 atoms): 13 to 62 s each on 4 vCPUs (AMD EPYC).", "CCSD(T) in a triple-zeta basis, and MP2 in a quadruple-zeta one, in the DFT code, 3 runs (11 to 16 atoms): 18 to 49 s each on 16 vCPUs (AMD EPYC).", "CCSD(T) in a triple-zeta basis, and MP2 in a quadruple-zeta one, in the DFT code, 2 runs (3 to 5 atoms): 3 to 5 s each on 4 vCPUs (AMD EPYC).", "search for the saddle point, with the learned potential OrbMol-v2 (16 atoms): 175 s on 4 vCPUs (AMD EPYC).", "PBE0-D3(BJ) saddle search and vibrations, in the DFT code (16 atoms): 36 s on 8 vCPUs (AMD EPYC).", "single points in four functionals, with PBE0's charges and bond orders, in the DFT code (16 atoms): 52 s on 8 vCPUs (AMD EPYC)."]}